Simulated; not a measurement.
{"formula": "Cu2MnSnSeS3", "space_group": "Cm", "property": "effective masses", "method": {"name": "r²SCAN without spin–orbit coupling or phonons, as the bare bands' conductivity masses, averaged over each edge's carriers at 300 K", "program": "The DFT code and BoltzTraP2 26.3.1", "known_error": "We have no test on magnets, whose masses depend strongly on the functional."}, "notes": ["A carrier's mass is the harmonic mean over directions.", "The distance to the next band is the least at one k-point, among the states within 0.1 eV of the edge.", "The masses are averaged over magnetic domains.", "The moments are held in their order, which a real crystal may have lost at 300 K. Another order, even of nearly the same energy, can halve or double a heavy mass.", "The remaining notes are on the crystal's structure and ground state.", "r²SCAN can choose the wrong magnetic order, or give one to a crystal that really has none."], "caution": "Some of these results are doubtful; see the notes after them.", "structure": {"cell": {"a": 7.853, "b": 7.848, "c": 6.73, "beta": 125.52}, "sites": [["Cu", "4b", 0, 0.2354, 0], ["Mn", "2a", 0.4947, 0, 0.4724], ["Sn", "2a", 0.9895, 0, 0.4861], ["Se", "2a", 0.3872, 0, 0.7625], ["S", "2a", 0.8722, 0, 0.7526], ["S", "4b", 0.3579, 0.2505, 0.2166]], "relaxed_in": "r²SCAN", "starting_structure": "a calculated one from the Open Quantum Materials Database"}, "values": {"electron_mass_mₑ": 0.21, "electron_masses_by_direction_mₑ": {"at 19° from c": 0.19, "across that direction": 0.23}, "electron_density_of_states_mass_mₑ": 0.19, "effective_density_of_conduction_states_at_300_K_per_cm3": 2.1e+18, "distance_to_the_next_conduction_band_of_its_spin_eV": 1.14, "hole_mass_mₑ": 1.3, "hole_masses_by_direction_mₑ": {"at 9° from c": 1.0, "along b": 1.1, "at 9° from the normal to the bc plane": 2.0}, "hole_density_of_states_mass_mₑ": 2.0, "effective_density_of_valence_states_at_300_K_per_cm3": 6.9e+19, "distance_to_the_next_valence_band_of_its_spin_eV": 0.01}, "ground_state": {"method": "r²SCAN", "program": "dft", "energy_above_hull_meV_per_atom": 20, "magnetic_order": "antiferromagnetic"}, "notes_on_the_results": {"notes": ["The gap of these bands, 0.44 eV, is well under HSE06's, 1.22, but HSE06 can overstate the gaps of such compounds, so either may be the nearer.", "The real crystal may be a metal, without these band edges.", "The magnetic cell is twice as large as the crystal's primitive cell. That folds the bands, so the next band can be the same one, brought from another wavevector.", "The remaining notes are on the crystal's structure and ground state.", "Without a U, the gap in r²SCAN of a compound with moments on an open d shell can be several times too narrow."]}, "run_times": {"this_property": ["r²SCAN single point with band energies, 5 runs (16 atoms, 126 k-points, spin-polarised): from 74 s (bands at 85 k-points) to 2.7 min (bands at 288 k-points) on 16 vCPUs (AMD EPYC), summing to 10 min.", "BoltzTraP2, band interpolation and Boltzmann transport (16 atoms, 8 bands, 609 irreducible k-points): 8 s on 4 vCPUs (Intel Xeon).", "Together these used 2.7 vCPU-hours."]}}